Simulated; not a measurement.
{"formula": "K3Sc3US8", "space_group": "R-3m", "property": "electric field gradients and quadrupole couplings", "method": {"name": "r²SCAN+rVV10", "program": "dft", "known_error": "In our tests on 74 crystals, none a known magnet or with a U, 83 quadrupole couplings lay typically 10% from the measured ones, but small ones can be far off, and in four salts with nearly degenerate d orbitals Fe's Mössbauer splittings were mostly 1.6 to 3 times too large."}, "notes": ["The gradients are for atoms at rest. Vzz is the tensor's principal value of largest size. A coupling is the size of eQVzz/h, for the isotope's tabulated quadrupole moment Q (Stone, IAEA, INDC(NDS)-0833, 2021). A site's number counts its element's sites in the structure's order.", "Spin–orbit coupling is left out, which can move the gradients at and beside U. In our tests it moved some heavy elements' by next to nothing, and Bi's in Bi₂Se₃ by over half.", "The remaining notes are on the crystal's structure and ground state.", "A partly filled 5f shell has several states in r²SCAN, and a calculation can end in one that is up to 0.1 eV per atom above the lowest, with another gap and another ranking of the magnetic orders.", "The ground state's moments on uranium are the spins alone, without the orbital moments that spin–orbit coupling brings. The real moments on uranium, and their order, may be quite different, or they may vanish.", "r²SCAN puts the filled 5f levels of uranium too high and the empty ones too low, so the real gap may be much wider than r²SCAN's.", "r²SCAN+rVV10 can choose the wrong magnetic order, or give one to a crystal that really has none."], "caution": "The crystal's structure or ground state is in some doubt; see the notes after the results.", "structure": {"cell": {"a": 7.664, "c": 21.927}, "sites": [["K", "9d", 0.5, 0, 0.5], ["Sc", "9e", 0.5, 0, 0], ["U", "3a", 0, 0, 0], ["S", "6c", 0, 0, 0.2693], ["S", "18h", 0.161, 0.839, 0.6014]], "relaxed_in": "r²SCAN+rVV10", "starting_structure": "a calculated one from the Alexandria database"}, "values": {"sites": {"K": {"Vzz_1e21_V_per_m2": -2.18, "asymmetry": 0.56, "isotope": "39K", "quadrupole_coupling_size_MHz": 3.18, "highest_NQR_line_MHz": 1.67}, "Sc": {"Vzz_1e21_V_per_m2": 0.62, "asymmetry": 0.52, "isotope": "45Sc", "quadrupole_coupling_size_MHz": 3.29, "highest_NQR_line_MHz": 0.685}, "U": {"Vzz_1e21_V_per_m2": null}, "S1": {"Vzz_1e21_V_per_m2": -0.51, "asymmetry": 0.2, "isotope": "33S", "quadrupole_coupling_size_MHz": 0.863, "highest_NQR_line_MHz": 0.435}, "S2": {"Vzz_1e21_V_per_m2": -2.03, "asymmetry": 0.24, "isotope": "33S", "quadrupole_coupling_size_MHz": 3.41, "highest_NQR_line_MHz": 1.72}}}, "ground_state": {"method": "r²SCAN+rVV10", "program": "dft", "energy_above_hull_meV_per_atom": 13, "magnetic_order": "antiferromagnetic"}, "notes_on_the_results": {"notes": ["In 10²¹ V/m², Vzz comes out as +12.9 (asymmetry 0.21) at U. That isn't given as a value, since the f shell may be partly filled, and this calculation can't be relied on for which of its orbitals are filled.", "The gradients are those of the magnetic state, whose order, uneven filling of the orbitals or slight distortion can give a site a gradient or an asymmetry that the structure's symmetry forbids. Where it makes a site's atoms differ, the largest is given. Vzz runs from +0.53 to +0.62 at Sc and from −2.03 to −1.94 at S2. An NQR line leaves out the hyperfine field of that order, which would split it.", "The remaining notes are on the crystal's structure and ground state.", "A distortion to a lower symmetry strains the crystal by up to 0.3%, which is averaged out in the structure that is given."]}, "run_times": {"this_property": ["r²SCAN+rVV10 single point with electric field gradients (30 atoms, 75 k-points, spin-polarised): 21 min on 16 vCPUs (Intel Xeon)."]}}